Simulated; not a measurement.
{"formula": "Sr2Sn", "space_group": "Pnma", "property": "core-level shift in X-ray photoemission", "of": {"line": "Sr 3d", "reference": "strontium, in space group 225"}, "method": {"name": "r²SCAN without spin–orbit coupling, with a core electron taken out of one atom in a supercell of 48 atoms, and the valence electrons relaxed (ΔSCF). Our own script subtracts the reference crystal's result", "program": "VASP 6.6.1, with our DFT code and pydefect 0.10.1 for a charged supercell's images", "known_error": "In our tests on 31 lines of mostly covalent crystals with a gap and no oxygen or halogen, it missed the measured shifts by 0.3 eV on average, usually too high, and by about 0.9 in diamond, AlN and ZnS, while in ionic oxides most shifts were about 1 eV too high."}, "notes": ["The hole leaves the supercell charged. The screening part includes a correction of +0.13 eV for its periodic images, with the electrons' permittivity of 13.1 to 14.0 that our DFT code gives in r²SCAN.", "Counted from the valence band's top, as the known error's measurements of such crystals are too, a shift tells as much of that top as of the atom's charge. Counted from the Fermi level, as most spectra are, the line would lie higher by up to that top's real distance from the conduction band. The top is r²SCAN's, whose error differs between kinds of state, so a small shift between two crystals with unlike tops may be the functional's.", "The sites of Sr are numbered as the structure lists them, and a value without a site is the mean over its atoms.", "A positive shift is a higher binding energy than the reference's. The initial-state part is from the level's depth in the ground state, and the screening part is positive where the hole is screened less well than in the reference. Satellites, vibrations and surfaces are left out.", "The level's depth is from the crystal's own cell, and the screening part from two runs of the supercell with the same settings, with the hole and without. There the hole's atom is a species of its own, and the others may have softer PAW files.", "The reference was calculated at its measured structure."], "caution": "The crystal's structure or ground state is in some doubt; see the notes after the results.", "structure": {"cell": {"a": 8.462, "b": 5.377, "c": 10.102}, "sites": [["Sr", "4c", 0.0205, 0.25, 0.1793], ["Sr", "4c", 0.1544, 0.25, 0.5745], ["Sn", "4c", 0.2518, 0.25, 0.8941]], "relaxed_in": "r²SCAN", "starting_structure": "a measured one from the Crystallography Open Database"}, "values": {"binding_energy_from_the_valence_band_top_eV": 133.62, "binding_energy_shift_eV": -0.58, "initial_state_part_eV": -0.86, "screening_part_eV": 0.28, "binding_energy_from_the_valence_band_top_by_site_eV": {"Sr1": 133.93, "Sr2": 133.31}, "binding_energy_shift_by_site_eV": {"Sr1": -0.27, "Sr2": -0.88}, "initial_state_part_by_site_eV": {"Sr1": -0.59, "Sr2": -1.14}, "screening_part_by_site_eV": {"Sr1": 0.32, "Sr2": 0.25}, "counted_from": "the valence band's top", "reference_counted_from": "the Fermi level"}, "ground_state": {"method": "r²SCAN", "program": "our DFT code", "energy_above_hull_meV_per_atom": 0, "magnetic_order": "none"}, "notes_on_the_results": {"notes": ["The remaining notes are on the crystal's structure and ground state.", "Learned potentials relaxed some other structures of this formula and put them higher, and DFT didn't calculate them, so one may still be lower.", "At its size, the gap in r²SCAN is typically 20 to 40% too narrow, by our tests, and can be under half the real one."]}, "run_times": {"this_property": ["Our DFT code, r²SCAN DFPT permittivity and Born charges with their ground state (12 atoms, 90 k-points, further k-points of its own for the field's response): 91 s on 16 vCPUs (AMD EPYC).", "pydefect, image-charge correction: 2 s on 4 vCPUs (AMD EPYC).", "Its runs, timed or not, include those on its reference."]}}